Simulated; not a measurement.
{"formula": "TlPaCl6", "space_group": "R-3", "property": "electric field gradients and quadrupole couplings", "method": {"name": "r²SCAN+rVV10", "program": "dft", "known_error": "In our tests on 74 crystals, 83 quadrupole couplings of various elements lay typically 10% from the measured ones, and within 25% four times in five, though small ones can be far off."}, "notes": ["The gradients are for atoms at rest. Vzz is the tensor's principal value of largest size. A coupling is the size of eQVzz/h, for the isotope's tabulated quadrupole moment Q (Stone, IAEA, INDC(NDS)-0833, 2021). The gradients are calculated with harder PAW data than usual, which can change the gradients at elements other than Pa by about a tenth.", "Spin–orbit coupling is left out, which can move the gradients at and beside Tl and Pa. In our tests it moved some heavy elements' by next to nothing, and Bi's in Bi₂Se₃ by over half.", "The remaining notes are on the crystal's structure and ground state.", "Few compounds of Pa have been made, so a missing competing phase is likelier than usual.", "Where empty 5f levels set the gap, that in r²SCAN+rVV10 can be far narrower than a hybrid functional's, and we haven't tested it against measurement.", "With spin–orbit coupling a gap in r²SCAN+rVV10 is usually too narrow, so it needn't be nearer the real one than the gap without."], "values": {"sites": {"Tl": {"Vzz_1e21_V_per_m2": 1.85, "asymmetry": 0.0}, "Pa": {"Vzz_1e21_V_per_m2": 0.087, "asymmetry": 0.0, "Vzz_axis": "along c"}, "Cl": {"Vzz_1e21_V_per_m2": 4.16, "asymmetry": 0.42, "isotope": "35Cl", "quadrupole_coupling_size_MHz": 8.21, "highest_NQR_line_MHz": 4.23}}}, "structure": {"cell": {"a": 6.809, "c": 18.932}, "sites": [["Tl", "3a", 0, 0, 0], ["Pa", "3b", 0, 0, 0.5], ["Cl", "18f", 0.0001, 0.395, 0.0894]], "relaxed_in": "r²SCAN+rVV10", "starting_structure": "a calculated one from the Open Quantum Materials Database"}, "ground_state": {"method": "r²SCAN+rVV10", "program": "dft", "energy_above_hull_meV_per_atom": 0, "magnetic_order": "none"}, "run_times": {"this_property": ["r²SCAN+rVV10 single point with electric field gradients (8 atoms, 196 k-points, 800 eV cutoff): 3.3 min on 4 vCPUs (Intel Xeon)."]}}